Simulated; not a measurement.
{"title": "Sc dissolved in Ru", "series": ["Guests in Ru, on the host's site", "Sc in elemental metals, on the host's site"], "method": "Plane-wave PAW DFT in our DFT code, in a neutral periodic cell of the ideal crystal, of fixed size, at 0 K, with no zero-point energy or spin–orbit coupling. The learned potential PET-OMat-S 1.0 proposed starting structures, and gives none of the values. r²SCAN relaxed them with quicker settings: a 3×3×2 k-mesh, a smearing of 0.2 eV, coarser grids, larger cores for a host's late metals, and plane waves that fade out around 390 eV. r²SCAN's energies are single points at those structures, on a 6×6×5 mesh (interpolated from a coarser one) with that cutoff at 450 eV and a search for lower electronic and magnetic states, and are extrapolated from a smearing of 0.1 eV to none. PBEsol, RPBE and optB86b-vdW gave single points on the coarse mesh, with spin only where r²SCAN has moments and with those structures stretched to each one's own lattice, and take r²SCAN's correction for the mesh.", "definitions": "A solution energy is that of putting one guest atom in the crystal, and is positive where that costs energy. The guest comes from hexagonal close-packed Sc. A removed host atom joins the host. A relaxation volume is by how much the defect would swell the crystal at a fixed shape (which the bulk modulus also assumes), from the cell's pressure. The strain energy is roughly what that swelling would take off the solution energy, and hasn't been taken off. A route's highest saddle includes the making of any vacancy, and so is its activation energy in equilibrium, along its easiest direction. Routes and sites that aren't listed aren't compared, and may be lower.", "known_errors": "These solution energies haven't been checked against measurements. In metals, solutes' activation energies by vacancies were on average 6% off the measured ones, and their differences 74%. That misses our mark for the differences. In tests, a final mesh 1.6 times as dense moved 9 solution energies by 0.03 eV on average (0.9% of their size, and 0.06 eV at most). Cells of twice the size moved 15 solution energies by 0.05 eV on average (1.4% of their size, and 0.19 eV at most). VASP in our DFT code's place moved 9 solution energies by 0.01 eV on average (0.3% of their size, and 0.03 eV at most).", "host": {"name": "Ru", "structure": "hexagonal close-packed", "space_group": "P6_3/mmc (194)", "r²SCAN lattice constants, Å": [2.704, 2.704, 4.263], "r²SCAN bulk modulus, GPa": 338, "supercell": "96 sites, at least 10.82 Å from their images"}, "sites": {"on the Ru site": {"solution energy, eV": {"r²SCAN": -0.39, "PBEsol": -0.24, "RPBE": -0.25, "optB86b-vdW": -0.38}, "agreement": "r²SCAN, PBEsol, RPBE and optB86b-vdW put it from -0.39 to -0.24 eV, a spread of 38% of r²SCAN's value.", "in r²SCAN": {"guest's nearest atoms' distances, Å": {"Ru": [2.7, 2.7, 2.7, 2.7, 2.7, 2.7, 2.75, 2.75, 2.76, 2.76, 2.76, 2.76]}, "guest's Bader charge, e": 1.49, "guest's Bader volume, Å³": 8.8, "guest's moment, μB": 0.0, "relaxation volume, Å³": 4.9, "those distances in the perfect crystal, Å": {"Ru": [2.64, 2.64, 2.64, 2.64, 2.64, 2.64, 2.7, 2.7, 2.7, 2.7, 2.7, 2.7]}, "guest's distance from the site, Å": 0.0, "largest move of a host atom, Å": 0.06, "strain energy of the fixed cell, eV": 0.02, "atoms around the guest (x y z from it, Å)": "Ru 1.38 -0.79 -2.18; Ru 1.38 -0.79 2.18; Ru -1.38 -0.79 -2.18; Ru -1.38 -0.79 2.18; Ru 0.00 1.59 -2.18; Ru 0.00 1.59 2.18; Ru 1.37 -2.39 0.00; Ru 2.75 0.01 0.00; Ru -1.38 -2.39 0.00; Ru -2.76 0.01 0.00; Ru 1.38 2.38 0.00; Ru -1.38 2.38 0.00"}}}, "compared": {"each route's highest saddle over the guest on its lowest site, eV": {"by vacancies": {"r²SCAN": 4.7, "PBEsol": 4.98, "RPBE": 4.34, "optB86b-vdW": 4.76}}}, "run_times": ["r²SCAN relaxation of the perfect supercell, in our DFT code (96 atoms): 94 s on 16 vCPUs (AMD EPYC).", "r²SCAN single points at the full cutoff, on the fine mesh with a search for lower electronic states, and on the coarse mesh, in our DFT code (96 atoms): 882 s on 16 vCPUs (AMD EPYC).", "single points in PBEsol, RPBE, optB86b-vdW, in our DFT code (96 atoms): 190 s on 8 vCPUs (AMD EPYC).", "relaxations of a reference crystal or molecule in each functional, in our DFT code, 4 runs (2 atoms): 6 to 20 s each on 8 vCPUs (AMD EPYC).", "a search for single sites' forms with the learned potential PET-OMat-S 1.0, which only proposes structures (96 atoms): 43 s on 4 vCPUs (Intel Xeon).", "r²SCAN relaxations of one site, in our DFT code (96 atoms): 130 s on 8 vCPUs (AMD EPYC).", "r²SCAN single points at the full cutoff, on the fine mesh with a search for lower electronic states, and on the coarse mesh, in our DFT code (96 atoms): 71 s on one H100.", "single points in PBEsol, RPBE, optB86b-vdW, in our DFT code (96 atoms): 13 s on one H100."]}